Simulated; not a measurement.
{"formula": "Sr3GeO", "space_group": "Pnma", "property": "Raman spectrum", "method": {"name": "harmonic modes at Γ, from force constants by displacements in r²SCAN+rVV10, and Born charges and Raman tensors by perturbation theory in r²SCAN, with Placzek's formula for a powder's areas at 532 nm and 300 K, off resonance", "program": "The DFT code, with our own scripts for the modes, their symmetries and their areas", "known_error": "In our tests on 40 insulators, half of 110 measured Raman lines were met within 1.4%, and nine in ten within 7%."}, "notes": ["Strongest means of largest area. Widths aren't calculated, and a narrow line may stand taller."], "caution": "Some of these results are doubtful; see the notes after them.", "structure": {"cell": {"a": 7.109, "b": 10.06, "c": 7.109}, "sites": [["Sr", "4c", 0.0073, 0.25, 0.0575], ["Sr", "8d", 0.2234, 0.0298, 0.7231], ["Ge", "4c", 0.4804, 0.25, -0.0045], ["O", "4a", 0, 0, 0]], "relaxed_in": "r²SCAN+rVV10", "starting_structure": "a measured one from the Crystallography Open Database"}, "values": {"lines_allowed_by_symmetry": 24, "strongest_line_cm-1": null, "strongest_line_percent_of_area": null, "strongest_line_efficiency_1e-9_per_cm_per_sr": null, "total_efficiency_1e-9_per_cm_per_sr": null, "lines": [{"frequency_cm-1": 34, "symmetry": "B2g", "area_percent_of_strongest": null, "kinetic_energy_and_motion": "Sr 99%"}, {"frequency_cm-1": 36, "symmetry": "Ag", "area_percent_of_strongest": null, "kinetic_energy_and_motion": "Sr 94%"}, {"frequency_cm-1": 38, "symmetry": "B1g", "area_percent_of_strongest": null, "kinetic_energy_and_motion": "Sr 97%"}, {"frequency_cm-1": 53, "symmetry": "Ag", "area_percent_of_strongest": null, "kinetic_energy_and_motion": "Sr 83%, Ge 17%"}, {"frequency_cm-1": 84, "symmetry": "B2g", "area_percent_of_strongest": null, "kinetic_energy_and_motion": "Ge 60%, Sr 40%"}, {"frequency_cm-1": 86, "symmetry": "Ag", "area_percent_of_strongest": null, "kinetic_energy_and_motion": "Sr 81%, Ge 19%"}, {"frequency_cm-1": 90, "symmetry": "B1g", "area_percent_of_strongest": null, "kinetic_energy_and_motion": "Sr 82%, Ge 18%"}, {"frequency_cm-1": 94, "symmetry": "B3g", "area_percent_of_strongest": null, "kinetic_energy_and_motion": "Sr 90%"}, {"frequency_cm-1": 106, "symmetry": "Ag", "area_percent_of_strongest": null, "kinetic_energy_and_motion": "Ge 60%, Sr 40%"}, {"frequency_cm-1": 110, "symmetry": "B2g", "area_percent_of_strongest": null, "kinetic_energy_and_motion": "Ge 77%, Sr 23%"}, {"frequency_cm-1": 113, "symmetry": "B3g", "area_percent_of_strongest": null, "kinetic_energy_and_motion": "Sr 97%"}, {"frequency_cm-1": 114, "symmetry": "B1g", "area_percent_of_strongest": null, "kinetic_energy_and_motion": "Sr 100%"}, {"frequency_cm-1": 116, "symmetry": "B3g", "area_percent_of_strongest": null, "kinetic_energy_and_motion": "Ge 85%, Sr 15%"}, {"frequency_cm-1": 116, "symmetry": "Ag", "area_percent_of_strongest": null, "kinetic_energy_and_motion": "Sr 99%"}, {"frequency_cm-1": 123, "symmetry": "Ag", "area_percent_of_strongest": null, "kinetic_energy_and_motion": "Ge 85%, Sr 15%"}, {"frequency_cm-1": 128, "symmetry": "B2g", "area_percent_of_strongest": null, "kinetic_energy_and_motion": "Sr 52%, Ge 48%"}, {"frequency_cm-1": 130, "symmetry": "B1g", "area_percent_of_strongest": null, "kinetic_energy_and_motion": "Ge 58%, Sr 42%"}, {"frequency_cm-1": 146, "symmetry": "B3g", "area_percent_of_strongest": null, "kinetic_energy_and_motion": "Sr 98%"}, {"frequency_cm-1": 146, "symmetry": "B2g", "area_percent_of_strongest": null, "kinetic_energy_and_motion": "Sr 92%"}, {"frequency_cm-1": 153, "symmetry": "Ag", "area_percent_of_strongest": null, "kinetic_energy_and_motion": "Sr 88%"}, {"frequency_cm-1": 161, "symmetry": "B2g", "area_percent_of_strongest": null, "kinetic_energy_and_motion": "Sr 95%"}, {"frequency_cm-1": 175, "symmetry": "B1g", "area_percent_of_strongest": null, "kinetic_energy_and_motion": "Sr 79%, Ge 21%"}, {"frequency_cm-1": 205, "symmetry": "B2g", "area_percent_of_strongest": null, "kinetic_energy_and_motion": "Sr 100%"}, {"frequency_cm-1": 226, "symmetry": "B3g", "area_percent_of_strongest": null, "kinetic_energy_and_motion": "Sr 100%"}], "optical_modes_by_where_symmetry_allows_them": {"Raman": "7Ag + 5B1g + 7B2g + 5B3g", "infrared": "9B1u + 7B2u + 9B3u", "neither Raman nor infrared": "8Au"}, "mean_electronic_permittivity": 11.45}, "ground_state": {"method": "r²SCAN+rVV10", "program": "dft", "energy_above_hull_meV_per_atom": 0, "magnetic_order": "none"}, "notes_on_the_results": {"notes": ["In r²SCAN+rVV10 the least direct gap is only 0.54 eV, under our limit of 0.7 eV, below which a response of third order depends strongly on the gap, and may not be converged. So the lines' areas are unsettled, and nothing that rests on them counts as a value.", "Its lines under 50 cm⁻¹ aren't counted among the strongest, in the shares or in the efficiencies. They lie close to the laser's own line, and their areas go nearly as the inverse square of an unsure frequency. As calculated, and in percent of the strongest line above 50 cm⁻¹, those areas are 3 at 34, 27 at 36 and under 1 at 38 cm⁻¹.", "By the unsettled areas, the line of largest area above 50 cm⁻¹, at 53 cm⁻¹ and of symmetry Ag, has an efficiency of 123040 × 10⁻⁹ per cm and steradian, and 90% of the area of all the lines above 50 cm⁻¹. Together, they have 137116 × 10⁻⁹ per cm and steradian.", "In the vibration at 53 cm⁻¹, with the largest move of an atom taken as 0.1 Å, the first-order changes of length include +0.01 to +0.02 Å for Sr–O (2.54 to 2.55 Å long) and −0.08 to +0.10 Å for Sr–Ge (3.18 to 3.77 Å long, and changing most at 3.77).", "For the three strongest lines above 50 cm⁻¹ by the unsettled areas, the sites with at least 15% of the kinetic energy are: Sr2 (46%), Sr1 (38%) and Ge (17%) in the Ag line at 53 cm⁻¹; Sr1 (74%) and Ge (19%) in the Ag line at 86 cm⁻¹; Sr1 (47%) and Sr2 (41%) in the Ag line at 153 cm⁻¹. An element's sites are numbered in the structure's order.", "With a least direct gap of only 0.54 eV in r²SCAN+rVV10, the Raman strengths are rough, and in our test a gap of 1.2 eV gave ZnO the wrong strongest line. They grow fast as a gap narrows, so any error in the gap shows in them, and a laser of 2.33 eV that is near the real gap, or above it, gives other strengths, by resonance.", "A separate calculation of its harmonic spectrum, by frozen waves, found no imaginary mode at its own wavevectors.", "The remaining notes are on the crystal's structure and ground state.", "At its size, the gap in r²SCAN+rVV10 is typically 20 to 40% too narrow, by our tests, and can be under half the real one."]}, "run_times": {"this_property": ["r²SCAN+rVV10 finite-difference Γ-point phonons with their ground state (20 atoms, 72 k-points): 4.0 min on 16 vCPUs (AMD EPYC).", "r²SCAN DFPT permittivity and Born charges with their ground state (20 atoms, 72 k-points, 576-point k-mesh for the density and further k-points of its own for the field's response): 2.1 min on 32 vCPUs (AMD EPYC).", "r²SCAN DFPT Raman tensors and χ⁽²⁾ with their ground state (20 atoms, 48 k-points, 245-point k-mesh for the density and further k-points of its own for the field's response): 1.7 h on 16 vCPUs (AMD EPYC).", "Together these used 30 vCPU-hours."]}}